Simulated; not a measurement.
{"formula": "PaSn2Br8", "space_group": "C2/m", "property": "band gap", "method": {"name": "HSE06, without phonons or spin–orbit coupling", "program": "dft", "known_error": "We have no test on such magnets, and in our tests on four magnetic dioxides of actinides HSE06 missed the measured gap by 0.3 eV on average."}, "notes": ["Spin–orbit coupling, which is left out, splits a partly filled f shell, and may change this gap markedly.", "Coordinates of k are in the reciprocal axes of the conventional cell.", "The remaining notes are on the crystal's structure and ground state.", "Few compounds of Pa have been made, so a missing competing phase is likelier than usual.", "A partly filled 5f shell has several states in r²SCAN, and a calculation can end in one that is up to 0.1 eV per atom above the lowest, with another gap and another ranking of the magnetic orders.", "r²SCAN puts the filled 5f levels of protactinium too high and the empty ones too low, so the real gap may be much wider than r²SCAN's, as it was by 1.5 to 2 eV in our tests of three dioxides.", "r²SCAN+rVV10 can choose the wrong magnetic order, or give one to a crystal that really has none."], "caution": "The crystal's structure or ground state is in some doubt; see the notes after the results.", "structure": {"cell": {"a": 13.406, "b": 7.217, "c": 8.008, "beta": 91.34}, "sites": [["Pa", "2a", 0, 0, 0], ["Sn", "4i", 0.1349, 0, 0.4985], ["Br", "4i", 0.194, 0, 0.8834], ["Br", "4i", 0.3133, 0, 0.384], ["Br", "8j", 0.0571, 0.2584, 0.2479]], "relaxed_in": "r²SCAN+rVV10", "starting_structure": "a calculated one from the Alexandria database"}, "values": {"band_gap_eV": 2.95, "gap_type": "direct", "valence_top_at": "zone-boundary point k = (0.5, 0.5, 0)", "conduction_bottom_at": "zone-boundary point k = (0.5, 0.5, 0)", "least_direct_gap_eV": 2.95, "band_gap_with_spin_orbit_eV": null}, "ground_state": {"method": "r²SCAN+rVV10", "program": "dft", "energy_above_hull_meV_per_atom": 60, "band_gap_eV": 1.17, "band_gap_with_spin_orbit_eV": 1.01, "magnetic_order": "ferromagnetic", "kind_of_order_is_decided_in_this_method": false}, "notes_on_the_results": {"notes": ["Both edges belong to the majority spin.", "HSE06 with spin–orbit coupling isn't set up here for magnets. The change that the coupling makes in r²SCAN+rVV10 would leave a gap of 2.78 eV, but what it does to this partly filled shell there needn't hold in HSE06.", "The remaining notes are on the crystal's structure and ground state.", "The ground state's moments on protactinium are the spins alone, without the orbital moments that spin–orbit coupling brings. The real moments on protactinium, and their order, may be quite different, or they may vanish.", "The magnetic order is undecided, since the lowest states are too close to rank with confidence. The spins lie 7.2 Å or more apart and hardly couple, so they would be paramagnetic at all but the lowest temperatures."]}, "run_times": {"this_property": ["HSE06 single point with band energies, 2 runs (11 atoms, 18 k-points, bands at 5 k-points, spin-polarised): 1.7 to 1.8 min each on 16 vCPUs (AMD EPYC).", "PBEsol+U single point, 2 runs (11 atoms, 9 k-points, spin-polarised): 10 to 23 s each on 4 vCPUs (Intel Xeon).", "PBEsol+U search for the lowest filling of the orbitals (11 atoms, 9 k-points, spin-polarised, light settings): 17 s on 4 vCPUs (Intel Xeon).", "Together these used 59 vCPU-minutes."]}}